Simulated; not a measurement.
{"formula": "Zr2CoPt", "space_group": "Pmc2_1", "property": "relaxed structure and formation energy", "method": {"name": "r²SCAN", "program": "dft", "known_error": "On magnetic metals in our tests, it missed measured formation enthalpies by 0.08 eV per atom and volumes by 2% on average. Its competing phases and elements may have used any of our builds. Put on one zero, their energies agreed within 0.13 meV per atom in nine of ten, but about one magnetic run in fifty ended in another state."}, "notes": ["A learned potential took the relaxation's first steps, and DFT finished it. No distortion of lower symmetry was looked for, except any that an order of spins or orbitals brings, so the crystal may be unstable against one.", "The values with spin–orbit coupling rest on a further run, with no atom moved and the spins started along c. All the others leave it out.", "The hull is built from a list of measured and predicted phases of these elements, in the same method. Most of those were relaxed by a learned potential and then loosely by DFT, which in a few left the potential's cell as it was.", "In our tests the cohesive energies of 22 transition metals missed by 0.4 eV per atom on average, and a compound carries its elements' errors in proportion.", "The states at the Fermi level are averaged over about 0.1 eV.", "A label such as Zr1 counts that element's sites, in the structure's order.", "The formation energy is relative to ω-Zr (lower in r²SCAN than its usual form), ferromagnetic fcc Co (lower in r²SCAN than its usual form) and fcc Pt.", "r²SCAN puts the magnetic metals Cr, Fe and Co too low in energy beside many of their compounds, so one that has been made can seem unstable, most of all where that element is among its competing phases. In our tests, the formation energies of CoSb, Co₂P, Zr₂Co, HfCo₂, FeGe, FeSi and Cr₃Si lay about 0.1 to 0.2 eV per atom above measured ones, but those of Pt's alloys with Cr or Fe (CrPt₃, FePt, FePt₃ and Fe₃Pt) lay about as far below.", "r²SCAN can give a metal moments that are too large, or that the real one lacks, and can choose the wrong order."], "structure": {"cell": {"a": 4.268, "b": 5.363, "c": 6.229}, "sites": [["Zr", "2a", 0, 0.1265, 0], ["Zr", "2b", 0.5, 0.3988, 0.3507], ["Co", "2a", 0, 0.4222, 0.627], ["Pt", "2b", 0.5, 0.102, 0.7132]], "relaxed_in": "r²SCAN", "before_relaxation": {"source": "a calculated one, made by putting other elements into a structure from the Materials Project or the Crystallography Open Database and relaxing it with the learned potential PET-OMat", "space_group": "Pmc2_1", "cell": {"a": 4.25, "b": 5.387, "c": 6.264}, "sites": [["Zr", "2a", 0, 0.1293, 0], ["Zr", "2b", 0.5, 0.3984, 0.3509], ["Co", "2a", 0, 0.4219, 0.6295], ["Pt", "2b", 0.5, 0.1006, 0.7126]]}}, "values": {"formation_energy_eV_per_atom": -0.69, "energy_above_hull_meV_per_atom": 73, "cohesive_energy_eV_per_atom": 6.14, "band_gap_eV": 0.0, "states_at_fermi_level_per_eV_per_atom": 0.79, "unenhanced_sommerfeld_coefficient_mJ_per_K2_per_mol_of_atoms": 1.85, "density_g_per_cm3": 10.17, "volume_Å3_per_atom": 17.82, "magnetic_order": "antiferromagnetic", "kind_of_order_is_decided_in_this_method": true, "net_moment_μB_per_formula_unit": 0.0, "formation_energy_with_spin_orbit_eV_per_atom": -0.689, "band_gap_with_spin_orbit_eV": 0.0, "states_at_fermi_level_with_spin_orbit_per_eV_per_atom": 0.81, "dimensions_of_bonding": 3, "is_polar": true, "nearest_neighbours_Å": {"Zr–Co": 2.55, "Zr–Pt": 2.76}, "neighbours": {"Zr1": "3 Co (1 at 2.55, 1 at 2.81 and 1 at 3.05 Å), 4 Pt (2 at 2.79 and 2 at 2.80 Å) and 8 Zr at 3.38 to 3.65 Å", "Zr2": "4 Co (2 at 2.72 and 2 at 2.74 Å), 3 Pt (1 at 2.76, 1 at 2.81 and 1 at 2.82 Å) and 8 Zr at 3.30 to 3.65 Å", "Co": "7 Zr at 2.55 to 3.05 Å and 2 Pt at 2.79 Å", "Pt": "7 Zr at 2.76 to 2.82 Å, 2 Co at 2.79 Å and 2 Pt at 3.30 Å"}, "shortest_distances_of_other_pairs_Å": {"Co–Co": 3.22}, "lowest_mixture_of_other_formulas": [{"formula": "ZrCo", "space_group": "Pm-3m", "share_of_atoms": 0.5, "formation_energy_eV_per_atom": -0.318, "structure_is_from": "the Materials Project"}, {"formula": "ZrPt", "space_group": "Cmcm", "share_of_atoms": 0.5, "formation_energy_eV_per_atom": -1.207, "structure_is_from": "the Materials Project"}], "energy_above_that_mixture_meV_per_atom": 73}, "notes_on_the_results": {"notes": ["Another structure of this formula, one built by analogy with a form of Zr₂CoNi, in space group Amm2, is level with the crystal, and has nearly the same volume."]}, "run_times": {"relaxation_and_ground_state": ["r²SCAN single point, 7 runs (8 atoms): from 14 s (240 k-points, light settings) to 29 s (240 k-points, spin-polarised, light settings) on 4 vCPUs (AMD EPYC), summing to 2.6 min.", "r²SCAN single point, 14 runs (spin-polarised): from 18 s (16 atoms, 120 k-points, light settings) to 38 s (16 atoms, 288 k-points) on 16 vCPUs (AMD EPYC), summing to 6.0 min.", "r²SCAN relaxation (8 atoms, 280 k-points, spin-polarised, 6 steps): 29 s on 16 vCPUs (AMD EPYC).", "r²SCAN single point with band energies (16 atoms, 288 k-points, bands at 144 k-points, spin-polarised): 82 s on 16 vCPUs (Intel Xeon).", "r²SCAN single point with density of states (16 atoms, 105 k-points, 840-point k-mesh for the density of states, spin-polarised): 63 s on 16 vCPUs (AMD EPYC).", "r²SCAN+SOC single point with density of states (16 atoms, 105 k-points, 840-point k-mesh for the density of states): 2.2 min on 16 vCPUs (AMD EPYC).", "Together these used 3.1 vCPU-hours."]}}